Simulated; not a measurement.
{"formula": "Y2Pd2O7", "space_group": "Fd-3m", "property": "refractive index and optical absorption", "method": {"name": "r²SCAN by independent particles, moved to HSE06's gap, without excitons, local fields, phonons or spin–orbit coupling", "program": "dft", "known_error": "In our tests on 54 crystals with direct gaps over 1.2 eV, it missed the refractive index measured below the gap by 3% on average, while Abbe numbers were about a quarter too high, and absorption near the edge was often only half the measured."}, "notes": ["If this gap lies between the filled and the empty d levels of Pd, excitations within that shell can absorb light far below it.", "The onsets share the error of HSE06's gap. We have no test on such crystals, and in our tests on nine compounds of Pd, Pt or Ir without moments, none an oxide, fluoride or chloride, HSE06 missed the measured gap by 0.3 eV on average, either way.", "Coordinates of k are in the reciprocal axes of the conventional cell.", "The remaining notes are on the crystal's structure and ground state.", "In our tests on compounds of Rh, Ir, Pd, Pt or Au with oxygen or a halogen, the gap in r²SCAN was typically 30 to 50% narrower than HSE06's, which may itself be too wide."], "values": {"refractive_index_at_long_wavelengths": 2.58, "electronic_permittivity": 6.65, "refractive_index_at_589_nm": 2.78, "abbe_number": 9.8, "onset_of_direct_absorption_at_1_per_μm_eV": 3.13, "onset_above_band_gap_eV": 0.47, "onset_of_direct_absorption_at_10_per_μm_eV": 3.37, "direct_absorption_at_589_nm_per_μm": 0, "efficiency_of_an_ideal_solar_cell_0.5_μm_thick_by_direct_absorption_percent": 3.0}, "structure": {"origin_choice": 2, "cell": {"a": 10.141}, "sites": [["Y", "16c", 0, 0, 0], ["Pd", "16d", 0.5, 0.5, 0.5], ["O", "8a", 0.125, 0.125, 0.125], ["O", "48f", 0.4118, 0.125, 0.125]], "relaxed_in": "r²SCAN", "starting_structure": "a calculated one from the Alexandria database"}, "ground_state": {"method": "r²SCAN", "program": "dft", "energy_above_hull_meV_per_atom": 0, "magnetic_order": "none"}, "notes_on_the_results": {"notes": ["Every transition is moved up by 1.23 eV, which makes the least direct gap 2.97 eV, as in HSE06. The band gap in HSE06 is 2.66 eV, and without phonons nothing is absorbed between the two.", "The transition across r²SCAN's least direct gap, at a point near k = (0.44, 0, 0), is forbidden or nearly so: its Kane energy 2|p|²/m is under 0.01 eV. The first transition at that point whose mean Kane energy is 1 eV or more lies 0.99 eV higher.", "Up to 10 eV, the mean ε₂, smoothed, has peaks of 14 at 4.2 eV and 3.2 at 9.0 eV.", "Sunlight (AM1.5G) offers 4.4 mA/cm² above the band gap of 2.66 eV, of which a film 500 nm thick on a mirror, with no reflection at its front, absorbs 1.4 by direct transitions. With only the radiative loss of a perfect absorber with that gap, a film's efficiency would be 3.0%. With so indirect a gap a real film also absorbs with a phonon's help, as silicon does, and could be far more efficient."]}, "run_times": {"this_property": ["HSE06 single point with band energies (22 atoms, 4×4×4 k-mesh, bands at 1 k-point): 44 s on 16 vCPUs (AMD EPYC).", "r²SCAN single point with independent-particle optics, 2 runs (22 atoms, 4×4×4 k-mesh): 14 s (1 k-point for the optics, 71 empty bands) and 2.8 min (100 empty bands) on 4 vCPUs (AMD EPYC).", "Together these used 24 vCPU-minutes."]}}